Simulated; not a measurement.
{"formula": "LiMnIn4Se8", "space_group": "R3m", "property": "magnetic ground state among collinear orders", "method": {"name": "r²SCAN+rVV10", "program": "dft", "known_error": "On metals of V to Ni other than oxides and halides in our tests, it told rightly whether a magnet has a net moment or is an antiferromagnet in 82 of 96, made strong magnets' net moments 14% too large on average, and gave moments to 13 of 22 that have no magnetic order. Its competing phases and elements may have used any of our builds. Put on one zero, their energies agreed within 0.13 meV per atom in nine of ten, but about one magnetic run in fifty ended in another state."}, "notes": ["The moments are spins alone, and a site's is that within a sphere whose radius is about 0.4 of its atom's shortest bond.", "A label such as Se3 counts that element's sites, in the structure's order.", "The polarisation is averaged over about 0.1 eV.", "Without a U, r²SCAN+rVV10 can turn an insulating sulfide or selenide with moments into a metal, as r²SCAN did GaV₄S₈ in our tests, though most such metals had no gap in HSE06 either.", "r²SCAN+rVV10 can give a metal moments that are too large, or that the real one lacks, and can choose the wrong order."], "caution": "Some of these results are doubtful; see the notes after them.", "structure": {"cell": {"a": 7.935, "c": 19.131}, "sites": [["Li", "3a", 0, 0, 0], ["Mn", "3a", 0, 0, 0.3713], ["In", "3a", 0, 0, 0.7534], ["In", "9b", 0.1573, 0.8427, 0.2129], ["Se", "3a", 0, 0, 0.1302], ["Se", "3a", 0, 0, 0.6171], ["Se", "9b", 0.1507, 0.8493, 0.4596], ["Se", "9b", 0.1766, 0.8234, 0.9634]], "relaxed_in": "r²SCAN+rVV10", "starting_structure": "a calculated one from the Alexandria database"}, "values": {"magnetic_order": "ferromagnetic", "kind_of_order_is_decided_in_this_method": true, "net_moment_μB_per_formula_unit": 4.0, "magnetisation_T": 0.13, "site_moments_μB": {"Mn": 3.97, "Se3": -0.04, "Se4": -0.05}, "spin_polarisation_at_fermi_level_percent": 100, "whole_band_gap_of_the_insulating_spin_eV": 0.71, "list_of_orders": [{"order": "parallel spins", "energy_meV_per_magnetic_atom": 0}, {"order": "spins opposed in 1/6 of the Mn–Mn pairs at 7.85 Å", "energy_meV_per_magnetic_atom": 17.3}, {"order": "spins opposed in 1/3 of the Mn–Mn pairs at 7.85 Å", "energy_meV_per_magnetic_atom": 31}, {"order": "spins opposed in all of the Mn–Mn pairs at 7.85 Å", "energy_meV_per_magnetic_atom": 58}]}, "ground_state": {"method": "r²SCAN+rVV10", "program": "dft", "energy_above_hull_meV_per_atom": 27}, "notes_on_the_results": {"notes": ["By their coarse meshes of k-points, the list's energies can be several meV off.", "This is the lowest state found from seven collinear starts. The list's distances and energies, per Mn, are from rougher runs with fewer k-points, on the structure relaxed from parallel spins. With the two compared states relaxed and with the full k-points, the best other state of short period (spins opposed in 1/3 of the pairs at 7.85 Å) lies 26 meV per Mn higher. An order that turns over less often, as with two layers up and two down, or unevenly, as with one spin in four, lies closer to parallel spins, at +14.7 meV per Mn with the full k-points, but isn't counted as the best other state. The list leaves out further states, from +82 up.", "The Mn ions lie on a symmetry axis and, by a rough count from the net moment, may have their d level partly filled. Uniform strains that split it led to no clearly lower state, but no run started from a Jahn–Teller distortion that alternates from ion to ion. So r²SCAN+rVV10 could have missed a gap that needs such a distortion, or an order of the orbitals or charges.", "It is a half-metal, with its gap in the minority spin."]}}